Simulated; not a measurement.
{"formula": "AuZn12Ga6", "space_group": "R-3", "property": "Bader charges", "method": {"name": "r²SCAN, with Bader's analysis of the density", "program": "our DFT code", "known_error": "In our tests on over 100 crystals, our DFT code's and VASP's mean charges of an element differed by 0.01 e in the median, and by about 0.3 e at most, in perchlorates, where our DFT code's match a calculation with all the electrons."}, "notes": ["Sites are numbered by element in the order of the structure's list, and are given only where an element's atoms differ by 0.05 e or more.", "A Bader charge is not an oxidation state: in a salt it's usually smaller, and in an alloy it also counts how the atoms share the space.", "Our own script averages the atoms' charges, and gives any maximum of the density on a bond between two like atoms of a non-metal or metalloid to those atoms.", "Electrons between the atoms, as in an electride, count as an atom's unless the density has a maximum there.", "The values leave out spin–orbit coupling."], "structure": {"cell": {"a": 10.439, "c": 10.274}, "sites": [["Au", "3a", 0, 0, 0], ["Zn", "18f", 0.0486, 0.2565, 0.9337], ["Zn", "18f", 0.0524, 0.2565, 0.4421], ["Ga", "18f", 0.0333, 0.1689, 0.6932]], "relaxed_in": "r²SCAN", "starting_structure": "a calculated one from the Alexandria database"}, "values": {"mean_charges_e": {"Au": -0.79, "Zn": 0.11, "Ga": -0.09}, "charges_of_unlike_sites_e": {"Zn1": 0.19, "Zn2": 0.03}, "mean_basin_volumes_Å3": {"Au": 24.4, "Zn": 15.9, "Ga": 18.1}}, "ground_state": {"method": "r²SCAN", "program": "our DFT code", "energy_above_hull_meV_per_atom": 85, "magnetic_order": "none"}, "run_times": {"this_property": ["Our DFT code, r²SCAN single point with Bader charges (19 atoms, 275 k-points): 28 s on 16 vCPUs (Intel Xeon)."]}}